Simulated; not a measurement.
{"material": "amorphous SiO₂/largely crystalline HfO₂ with an oxide layer of 75% P and 25% In", "family": "dipole layers between amorphous silica and largely crystalline hafnia", "design": {"dopant": "P", "codopant": "In", "share": 25}, "added_cations_1e14_per_cm2": {"In": 1.81, "P": 5.44}, "method": "Learned potentials made this structure. NEP89 quenched the two films, and PET-MAD relaxed them, and then, with every mass set to 25 u, melted the middle of the stack at 5000 K, held it at 3200 K for 4.5 ps, cooled it to 1400 K in 9 ps and then to 100 K, and relaxed it. r²SCAN at 500 eV (PAW, Γ point, dipole correction) then relaxed it for up to 12 steps, towards 0.12 eV/Å. Atoms tagged 0 stayed where the potentials put them, and those tagged 2 moved as one body. The undoped stacks' and crystalline oxides' values were calculated beforehand in the DFT code, with the same PAW files. A threshold shift is the vacuum step of a blank, which is the same stack with a layer of HfO₂, less this stack's. In trials with P alone, no chain of bonds joined the silica to the hafnia in 3 of 16 cells. The shift of such a cell is that of two separate faces with the oxide between them, and not of a bonded gate stack.", "check_against_measurements": "This method missed its check: for six elements, differences between mean shifts were 0.32 V off, where 0.25 was allowed and predicting no change gives 0.44. That supports a large change's direction, and not its size. The other quantities are unchecked. No measured shift was compared for In. No measured shift was compared for P.", "limits": "There is no silicon channel, gate metal or fixed charge, and the layer was put at the interface by hand. The potentials have no explicit long-range electrostatics. PET-MAD's energies favour large dipoles more than r²SCAN's do, so it probably exaggerates differences between layers. The slab's free faces can set its gap. The melt's height is fixed by an assumed volume for each oxide, which the added thickness mostly repeats.", "note": "This is one small glass. Its step scatters from glass to glass by 0.6 to 1.2 V, depending on the layer, so only the mean of many is a prediction. A state's shares are as the DFT code divides it among the atoms, and another division would give other shares.", "zero_of_the_shifts": "The blank only adds HfO₂ to HfO₂, which should shift nothing, yet its vacuum step lies 0.26 ± 0.05 V from that of the stack with no layer, for an unknown cause. So the zero of these shifts is unsure by about that much, and those from the blank were mostly more negative than the measured ones.", "threshold_shift_of_all_cells_V": {"mean": -0.354, "standard_error": 0.098, "cells": 124, "mean_from_the_stack_with_no_layer": -0.081}, "r2SCAN": {"vacuum_step_hafnia_less_silica_eV": -1.26, "slab_gap_eV": 3.924, "highest_filled_state_shares": {"O": 0.96, "Si": 0.0, "Hf": 0.04, "P": 0.0, "In": 0.0}, "lowest_empty_state_shares": {"O": 0.54, "Si": 0.05, "Hf": 0.02, "P": 0.02, "In": 0.36}, "threshold_shift_V": -1.126, "largest_force_left_eV_per_angstrom": 0.039, "dopants": {"In": {"effective_coordination_number": 4.72, "oxygen_bond_angstrom": 2.134, "share_of_its_oxygens_on_Si": 0.6, "share_of_its_oxygens_on_Hf": 0.2}, "P": {"effective_coordination_number": 3.96, "oxygen_bond_angstrom": 1.538, "share_of_its_oxygens_on_Si": 0.21, "share_of_its_oxygens_on_Hf": 0.71}}, "Si_O_Si_bridges": 43, "oxygens_on_one_Si": 10, "O_O_bonds": 0}, "structure_from_the_learned_potentials": {"cell_angstrom": [10.5, 10.5, 30.0], "elements": "O Si Si Si O O O Si O O O Si Si O Si O Si Si Si O Si O O Si O O O Si Si O O O O O Si O O Si O O Si O O O O Si O O Si O O O O Si O Si O O O Si Si O O Si O O O O O O O O Hf O O Hf O O O O Hf O O Hf Hf O Hf O O O Hf O Hf O O O O O Hf O Hf O O O Hf O O Hf O O Hf Hf O O Hf O O O O Hf Hf O O O O Hf O Hf O O Hf O O O Hf O O O Hf O Hf O O Hf P O In O O P O P O P O O O O O O In O P O O O P O O O", "tags": "11100011111001000110111001011001110001011000001100101011000001110010000121212211121221122211111221212111221211112122221122111122221211222222112111111111111111111111111111", "positions_angstrom": [[4.74, 2.453, 12.383], [4.637, 2.183, 10.778], [6.356, 7.488, 9.217], [1.159, 3.825, 5.983], [6.919, 7.622, 5.998], [6.469, 1.469, 6.22], [0.008, 4.13, 9.913], [9.311, 3.683, 10.888], [10.105, 10.452, 12.592], [7.902, 0.762, 11.246], [3.706, 8.849, 11.418], [8.874, 3.632, 6.308], [10.361, 4.846, 8.484], [4.153, 8.2, 13.875], [3.841, 4.795, 5.787], [1.033, 4.197, 7.57], [7.846, 0.888, 6.897], [7.508, 1.54, 9.852], [4.246, 9.7, 10.13], [4.77, 3.497, 5.388], [7.376, 5.808, 11.828], [10.083, 0.98, 10.104], [3.977, 5.478, 13.721], [8.081, 8.376, 6.882], [1.217, 0.791, 8.22], [8.886, 5.103, 11.591], [1.856, 8.238, 7.4], [2.655, 5.42, 14.569], [0.576, 10.416, 9.423], [8.982, 2.022, 6.602], [10.392, 9.069, 8.852], [6.34, 4.707, 12.325], [5.556, 8.769, 9.83], [8.931, 3.903, 16.529], [2.26, 1.358, 7.117], [3.602, 4.779, 7.386], [3.718, 9.927, 8.61], [9.461, 1.036, 11.614], [2.317, 4.683, 5.194], [8.184, 3.028, 9.932], [4.688, 1.557, 13.722], [7.567, 8.204, 8.442], [1.594, 2.268, 5.968], [10.159, 4.002, 5.357], [4.715, 6.122, 5.465], [6.066, 3.047, 6.271], [1.332, 9.787, 10.737], [5.964, 1.818, 9.982], [0.318, 7.854, 7.876], [0.245, 6.421, 8.649], [1.81, 9.175, 13.234], [8.157, 9.908, 6.341], [3.919, 0.2, 13.415], [4.162, 3.597, 8.328], [9.693, 2.6, 12.043], [3.37, 9.287, 12.923], [7.372, 3.883, 5.746], [3.384, 2.216, 7.929], [7.768, 0.681, 8.483], [3.17, 9.232, 7.234], [5.41, 7.195, 6.475], [4.063, 3.504, 9.969], [6.905, 6.569, 10.452], [0.618, 9.233, 12.132], [5.585, 6.609, 7.99], [2.811, 0.039, 6.34], [3.94, 0.714, 10.686], [9.612, 7.793, 6.755], [8.996, 4.578, 7.631], [4.389, 8.449, 6.543], [5.712, 3.369, 7.843], [1.323, 5.407, 13.739], [4.158, 0.094, 24.377], [1.69, 9.022, 21.153], [5.631, 0.096, 22.992], [7.698, 0.13, 20.607], [2.866, 8.852, 24.749], [8.151, 7.094, 22.798], [0.468, 9.183, 18.561], [8.937, 9.002, 17.101], [2.835, 7.126, 20.605], [8.154, 3.595, 22.799], [4.476, 6.518, 19.789], [4.158, 3.595, 24.38], [6.743, 5.348, 23.284], [6.902, 8.731, 21.152], [5.594, 1.714, 18.629], [5.626, 7.096, 22.99], [0.059, 1.844, 24.8], [0.059, 8.846, 24.802], [8.674, 2.269, 17.774], [7.384, 7.381, 18.971], [3.529, 10.275, 20.736], [6.945, 1.967, 21.153], [9.575, 3.429, 19.212], [2.905, 0.096, 22.791], [5.306, 8.844, 24.805], [4.288, 8.623, 21.322], [9.41, 3.595, 24.38], [1.656, 5.526, 21.064], [1.492, 5.349, 23.278], [1.807, 3.366, 19.165], [7.512, 0.748, 18.667], [4.148, 2.85, 17.442], [1.496, 1.847, 23.277], [0.374, 7.098, 22.987], [9.531, 5.514, 20.627], [6.746, 1.845, 23.285], [1.595, 1.682, 21.131], [0.808, 9.269, 16.252], [2.132, 8.247, 17.574], [8.363, 7.143, 20.698], [5.63, 3.596, 22.993], [7.052, 5.387, 21.11], [1.495, 8.848, 23.276], [0.38, 0.097, 22.986], [0.057, 5.346, 24.803], [5.304, 5.346, 24.806], [6.988, 3.192, 18.789], [8.03, 3.733, 20.612], [9.408, 7.096, 24.38], [8.156, 0.089, 22.799], [3.228, 8.862, 19.095], [7.965, 1.419, 15.978], [5.469, 4.082, 15.728], [0.32, 10.316, 20.326], [2.903, 3.598, 22.796], [9.413, 0.093, 24.379], [8.117, 5.348, 24.753], [8.119, 1.848, 24.754], [7.137, 8.045, 16.893], [2.863, 5.351, 24.749], [5.633, 8.748, 17.79], [9.428, 1.139, 20.516], [6.744, 8.846, 23.283], [2.899, 7.105, 22.794], [0.378, 3.598, 22.987], [2.867, 1.848, 24.748], [4.155, 7.097, 24.378], [5.307, 1.845, 24.806], [5.519, 8.18, 19.641], [3.628, 8.939, 16.262], [8.117, 8.845, 24.756], [0.528, 5.027, 19.402], [10.248, 9.736, 17.25], [1.756, 6.647, 18.725], [5.97, 5.459, 14.217], [3.885, 2.291, 14.936], [6.177, 1.201, 14.294], [4.142, 3.4, 16.029], [5.654, 0.94, 16.75], [9.093, 5.436, 16.569], [6.899, 9.633, 15.503], [2.298, 2.097, 19.786], [5.412, 7.141, 15.655], [9.839, 5.836, 17.854], [2.87, 4.302, 15.826], [7.749, 6.619, 13.228], [5.384, 0.015, 19.872], [10.102, 0.739, 17.484], [9.988, 6.326, 13.37], [9.327, 8.998, 20.599], [4.058, 7.812, 15.358], [9.898, 5.987, 15.404], [3.831, 2.012, 20.029], [10.375, 7.832, 12.074], [6.708, 0.631, 15.671], [7.681, 6.085, 16.466], [2.816, 6.835, 15.606], [1.982, 0.738, 19.08]]}, "structure_after_r2SCAN": {"cell_angstrom": [10.5, 10.5, 30.0], "elements": "O Si Si Si O O O Si O O O Si Si O Si O Si Si Si O Si O O Si O O O Si Si O O O O O Si O O Si O O Si O O O O Si O O Si O O O O Si O Si O O O Si Si O O Si O O O O O O O O Hf O O Hf O O O O Hf O O Hf Hf O Hf O O O Hf O Hf O O O O O Hf O Hf O O O Hf O O Hf O O Hf Hf O O Hf O O O O Hf Hf O O O O Hf O Hf O O Hf O O O Hf O O O Hf O Hf O O Hf P O In O O P O P O P O O O O O O In O P O O O P O O O", "tags": "11100011111001000110111001011001110001011000001100101011000001110010000121212211121221122211111221212111221211112122221122111122221211222222112111111111111111111111111111", "positions_angstrom": [[4.422, 2.565, 12.337], [4.578, 2.24, 10.759], [6.34, 7.492, 9.198], [1.159, 3.825, 5.983], [6.919, 7.622, 5.998], [6.469, 1.469, 6.22], [-0.012, 4.176, 9.938], [9.273, 3.704, 10.876], [10.092, 10.5, 12.592], [7.896, 0.767, 11.219], [3.644, 8.872, 11.36], [8.874, 3.632, 6.308], [10.361, 4.846, 8.484], [4.083, 8.42, 13.826], [3.841, 4.795, 5.787], [1.033, 4.197, 7.57], [7.846, 0.888, 6.897], [7.486, 1.56, 9.843], [4.262, 9.707, 10.111], [4.77, 3.497, 5.388], [7.22, 5.777, 11.782], [10.085, 1.008, 10.098], [3.825, 5.684, 13.565], [8.081, 8.376, 6.882], [1.217, 0.791, 8.22], [8.753, 5.092, 11.572], [1.856, 8.238, 7.4], [2.448, 5.593, 14.323], [0.556, 10.429, 9.413], [8.982, 2.022, 6.602], [10.392, 9.069, 8.852], [6.212, 4.676, 12.328], [5.571, 8.778, 9.837], [8.571, 4.019, 16.29], [2.26, 1.358, 7.117], [3.602, 4.779, 7.386], [3.718, 9.927, 8.61], [9.444, 1.067, 11.6], [2.317, 4.683, 5.194], [8.202, 3.027, 9.881], [4.248, 1.63, 13.626], [7.567, 8.204, 8.442], [1.594, 2.268, 5.968], [10.159, 4.002, 5.357], [4.715, 6.122, 5.465], [6.066, 3.047, 6.271], [1.292, 9.805, 10.738], [5.974, 1.943, 10.06], [0.318, 7.854, 7.876], [0.245, 6.421, 8.649], [1.648, 8.916, 13.13], [8.157, 9.908, 6.341], [3.377, 0.341, 13.268], [4.162, 3.597, 8.328], [9.655, 2.63, 12.035], [3.163, 9.324, 12.817], [7.372, 3.883, 5.746], [3.384, 2.216, 7.929], [7.768, 0.681, 8.483], [3.17, 9.232, 7.234], [5.41, 7.195, 6.475], [4.013, 3.551, 9.945], [6.811, 6.499, 10.383], [0.47, 9.216, 12.055], [5.585, 6.609, 7.99], [2.811, 0.039, 6.34], [3.996, 0.724, 10.641], [9.612, 7.793, 6.755], [8.996, 4.578, 7.631], [4.389, 8.449, 6.543], [5.712, 3.369, 7.843], [1.134, 5.532, 13.468], [3.613, 0.322, 24.108], [1.168, 9.256, 20.883], [5.085, 0.324, 22.723], [7.198, 0.342, 20.371], [2.32, 9.08, 24.48], [7.606, 7.322, 22.529], [0.069, 9.297, 18.351], [8.538, 9.109, 16.914], [2.334, 7.331, 20.355], [7.609, 3.823, 22.53], [3.979, 6.688, 19.587], [3.613, 3.823, 24.111], [6.197, 5.576, 23.015], [6.402, 8.926, 20.886], [5.137, 1.921, 18.464], [5.08, 7.324, 22.721], [-0.486, 2.073, 24.531], [-0.486, 9.074, 24.534], [8.234, 2.434, 17.588], [6.892, 7.464, 18.74], [3.032, 10.483, 20.494], [6.396, 2.191, 20.865], [9.13, 3.622, 18.999], [2.36, 0.324, 22.523], [4.761, 9.072, 24.536], [3.776, 8.832, 21.089], [8.865, 3.823, 24.112], [1.131, 5.74, 20.814], [0.947, 5.578, 23.009], [1.347, 3.562, 18.893], [7.032, 0.95, 18.449], [3.723, 3.032, 17.294], [0.95, 2.075, 23.008], [-0.171, 7.326, 22.718], [9.035, 5.724, 20.37], [6.2, 2.073, 23.016], [1.031, 1.934, 20.858], [0.383, 9.474, 16.033], [1.706, 8.395, 17.332], [7.888, 7.348, 20.461], [5.085, 3.824, 22.724], [6.548, 5.613, 20.851], [0.949, 9.076, 23.007], [-0.166, 0.325, 22.718], [-0.488, 5.575, 24.534], [4.758, 5.574, 24.537], [6.562, 3.398, 18.53], [7.533, 3.969, 20.349], [8.863, 7.324, 24.111], [7.611, 0.317, 22.531], [2.775, 9.011, 18.86], [7.533, 1.55, 15.807], [5.158, 4.082, 15.55], [-0.186, 10.554, 20.037], [2.358, 3.826, 22.527], [8.868, 0.321, 24.11], [7.572, 5.576, 24.485], [7.574, 2.076, 24.486], [6.732, 8.151, 16.751], [2.318, 5.579, 24.48], [5.268, 8.987, 17.611], [8.909, 1.367, 20.272], [6.199, 9.074, 23.014], [2.354, 7.333, 22.525], [-0.167, 3.826, 22.719], [2.322, 2.076, 24.48], [3.61, 7.325, 24.109], [4.762, 2.073, 24.537], [5.02, 8.357, 19.42], [3.264, 9.083, 16.119], [7.572, 9.073, 24.487], [0.056, 5.208, 19.16], [9.828, 9.866, 17.067], [1.299, 6.795, 18.447], [5.798, 5.55, 14.183], [3.451, 2.37, 14.836], [5.727, 1.214, 14.151], [3.784, 3.52, 15.859], [5.217, 1.08, 16.597], [8.737, 5.546, 16.298], [6.509, 9.738, 15.386], [1.826, 2.312, 19.563], [5.045, 7.214, 15.661], [9.338, 6.013, 17.629], [2.594, 4.497, 15.6], [7.549, 6.699, 13.1], [4.884, 0.211, 19.642], [9.65, 0.849, 17.407], [9.778, 6.406, 13.187], [8.819, 9.231, 20.302], [3.767, 7.957, 15.252], [9.67, 6.035, 15.205], [3.34, 2.24, 19.878], [10.079, 7.921, 11.883], [6.282, 0.731, 15.544], [7.33, 6.194, 16.061], [2.495, 7.01, 15.35], [1.569, 0.933, 18.86]]}, "run_times": ["melt and quench of 2 cells with the learned potential PET-MAD, 64 runs (170 atoms): 2,141 to 4,055 s each on 4 vCPUs (AMD EPYC, Intel Xeon).", "r²SCAN relaxation, 128 runs (170 atoms): 120 to 1,456 s each on 16 vCPUs (AMD EPYC, Intel Xeon).", "HSE06 single point, 4 runs (170 atoms): 403 to 1,291 s each on 16 vCPUs (AMD EPYC, Intel Xeon)."]}